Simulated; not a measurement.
{"formula": "IrSe2", "space_group": "Pnma", "property": "Bader charges", "method": {"name": "r²SCAN, with Bader's analysis of the density", "program": "our DFT code", "known_error": "In our tests on over 100 crystals, our DFT code's and VASP's mean charges of an element differed by 0.01 e in the median, and by about 0.3 e at most, in perchlorates, where our DFT code's match a calculation with all the electrons."}, "notes": ["A Bader charge is not an oxidation state: in a salt it's usually smaller, and in an alloy it also counts how the atoms share the space.", "Our own script averages the atoms' charges, and gives any maximum of the density on a bond between two like atoms of a non-metal or metalloid to those atoms.", "Electrons between the atoms, as in an electride, count as an atom's unless the density has a maximum there.", "The values leave out spin–orbit coupling.", "The remaining notes are on the crystal's structure and ground state.", "A crystal with this formula and space group has been made, but this one began from another, predicted structure, and needn't have the same arrangement of atoms."], "caution": "The crystal's structure or ground state is in some doubt; see the notes after the results.", "structure": {"cell": {"a": 12.444, "b": 3.746, "c": 5.115}, "sites": [["Ir", "4c", 0.1348, 0.25, 0.0278], ["Se", "4c", 0.3088, 0.25, 0.8066], ["Se", "4c", 0.4475, 0.25, 0.2707]], "relaxed_in": "r²SCAN", "starting_structure": "a calculated one from the Alexandria database"}, "values": {"mean_charges_e": {"Ir": 0.24, "Se": -0.12}, "mean_basin_volumes_Å3": {"Ir": 17.6, "Se": 21.0}}, "ground_state": {"method": "r²SCAN", "program": "our DFT code", "energy_above_hull_meV_per_atom": 33, "magnetic_order": "none"}, "notes_on_the_results": {"notes": ["The remaining notes are on the crystal's structure and ground state.", "The crystal lies 33 meV per atom above another structure of this formula, a measured one (COD 9009096) in space group Pnma too but with its atoms arranged differently."]}, "run_times": {"this_property": ["Our DFT code, r²SCAN single point with Bader charges (12 atoms, 360 k-points): 49 s on 4 vCPUs (AMD EPYC)."]}}